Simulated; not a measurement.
{"fragment": "RhCl(CO)2", "formula": "RhC2O2Cl", "covered_by": "B*, 11 in the cell, or 10.3 a nm²", "face": "Rh(211)", "about": "Part of a network of reactions for the thermal atomic layer deposition of Rh on itself. The slab was cut from the crystal at rev-vdW-DF2's lattice (a = 3.811 Å), and is 8.4 Å thick, with its lowest 50% of atoms held. It has (111) terraces three atoms wide, between (100) steps. In rev-vdW-DF2's tests of this slab with Cl, CO and an adatom, a finer k-mesh than the energies' moved an energy of adsorption by up to 0.02 eV (1.3%), a wider cell (where the site was the same) by 0.006 eV (0.4%), and more held layers by 0.03 eV (1.7%), where the percentages are of those energies' mean size. The clean slab has no moment in rev-vdW-DF2, but r²SCAN+rVV10 has a magnetic state that is 2 meV an atom lower, which isn't used.", "method": "Plane-wave PAW DFT in our DFT code. rev-vdW-DF2 made the structures and vibrations, from starts that learned potentials proposed, and r²SCAN+rVV10, optB88-vdW and RPBE are single points on those structures. optB88-vdW is close kin to rev-vdW-DF2, so their agreement shows little. RPBE has no dispersion, so it binds large fragments too weakly, to the slab and to each other. A star marks what is adsorbed. Energies are electronic, with no zero-point energy unless they say so. PET-MAD ran with D3 dispersion. The slab is Rh72, with its lowest 36 atoms held, in a cell of 1.07 nm² by 25 Å, with a dipole correction. Its k-mesh is 2×2 shifted for structures and 3×3 for energies, which are extrapolated from a Gaussian smearing of 0.2 eV. Each energy had a search for lower electronic states. rev-vdW-DF2's also tested for a magnet, and the other methods have spin only where it found one. In a bond or a structure the slab's atoms are marked (s) and the layer's (l), and z is from the slab's highest atom under the layer alone. Atoms count as bonded within 1.22 times the sum of their covalent radii plus 0.1 Å, and hollows of different stacking aren't told apart. Wavenumbers are with the slab held still, so by the reduced mass the stretch of a bond to one of its atoms is too low, by up to about half where that atom is much the lighter. The layer is held still too, so the stretch of a heavy atom's bond to one of its light atoms can be several times too low. The layer serves as the surface. Its atoms stay near their places in the lowest arrangement found in which all touch the slab, and none of the slab's moves by over about 1.8 Å. Each energy is taken against that layer alone. Whatever the equation names is added to the whole layer. Whether such a layer would form, or last at a process's temperature, isn't tested here.", "the_layer_alone_in_rev-vdW-DF2": {"copies_by_their_bonds": {"B to 5 Rh": 11}, "copies_under_a_slab_atom": 5, "it_rebuilds_the_face": "It moves atoms of the slab by up to about 1.4 Å."}, "known_errors": ["Against 9 binding energies of H, O and small molecules on Ru, Rh and Ir, derived from measurements, the mean absolute error was 0.33 eV (29% of the mean size) in rev-vdW-DF2, 0.49 (43%) in r²SCAN+rVV10, 0.33 (29%) in optB88-vdW and 0.29 (25%) in RPBE. In rev-vdW-DF2, all of them were too strong. RPBE's error is mostly that of NH₃ and two alkanes, which it binds too weakly or not at all. In rev-vdW-DF2, 7 differences between them of over 0.2 eV (0.61 on average) were 25% off, and 100% had the right sign. So rev-vdW-DF2 missed our pass mark (0.2 eV and 25%, with differences under 50% off and 85% right in sign). Trends between faces are barely tested. No measured case had a halogen, a precursor or a large ligand, or was on Mo or a compound.", "In all 26 whole reactions that were checked against tabulated enthalpies (of metal halides, carbonyls and RuO₄), all four methods put the way from the gaseous precursor to the film too far uphill, by a mean 1.6 to 1.9 eV a molecule (47% to 57% of the mean size). Their spread doesn't show this error, and how it's shared among the steps is unknown.", "That check is of clean faces. Among spectators only two values were checked, water's binding among O on Ru and CO's barrier to burning among O on Rh (with 0.44 of a layer, against the measured 0.5), and the mean absolute error was 0.18 eV (20% of the mean size) in rev-vdW-DF2, 0.33 (37%) in r²SCAN+rVV10, 0.18 (21%) in optB88-vdW and 0.27 (30%) in RPBE. These are too few for a pass.", "A lower arrangement may exist. A fragment that is no step's reactant has seldom had such a start.", "Of 161 random states and tops on covered faces, a search twice as long from another seed found one lower by over 0.1 eV for 29 (18%), by 1.12 eV at most, and only a higher one for 25. It found one for 1 of the 2 that had none.", "In 14 random cases with no spin in the narrower cells, VASP's r²SCAN+rVV10 gave the saddles' heights over their two ends within 0.008 eV of this program's on average (1.0% of their mean size), and 0.04 eV at worst."], "search": "The learned potential PET-MAD relaxed 112 starts, and then 96 changes to the lowest. The starts brought the free molecule down onto the layer, and as that could bond its centre to the surface, 72 more were docked. Another learned potential relaxed the lowest again, with more starts. DFT relaxed 5 of the proposed structures.", "reaction": "RhCl(CO)2(g) → RhCl(CO)2*", "its_energy_eV": {"covered": {"rev-vdW-DF2": -4.04, "r²SCAN+rVV10": -4.48, "optB88-vdW": -3.99, "RPBE": -2.52, "range": "1.96 eV, 52% of their mean size (0.49 eV without RPBE)", "signs": "agree"}, "clean": {"rev-vdW-DF2": -4.38, "r²SCAN+rVV10": -4.92, "optB88-vdW": -4.29, "RPBE": -2.63}}, "rise_from_the_clean_face_eV": {"rev-vdW-DF2": 0.34, "r²SCAN+rVV10": 0.44, "optB88-vdW": 0.3, "RPBE": 0.12, "range": "0.32 eV, 107% of their mean size (0.14 eV without RPBE)", "signs": "agree"}, "in_rev-vdW-DF2": {"bonded": "Rh to 1 B and 3 Rh; C to 1 Rh (×2); Cl to 2 Rh", "bonded_on_the_clean_face": "Rh to 5 Rh; C to 1 Rh (×2); Cl to 3 Rh", "bonds_to_the_slab_Å": {"Rh1–B(l)": [2.03], "Rh1–Rh(s)": [2.71, 2.72, 3.0], "C2–Rh(s)": [1.96], "C4–Rh(s)": [1.99], "Cl6–Rh(s)": [2.56, 2.63]}, "own_bonds_Å": {"Rh1–C2": 2.08, "C2–O3": 1.17, "Rh1–C4": 2.03, "C4–O5": 1.18, "Rh1–Cl6": 2.43}, "bader_charge_e": -0.65, "bader_charges_e": {"Rh1": 0.26, "C2": 0.86, "O3": -1.07, "C4": 0.83, "O5": -1.07, "Cl6": -0.46}, "work_function_eV": {"the_layer_alone": 5.19, "with_it": 5.58}, "wavenumbers_cm-1": "51 66 85 93 105 154 184 194 208 248 335 387 388 401 433 453 1829 1861", "structure_Å": "Rh1 0.00 0.00 1.72; C2 0.23 -2.06 1.86; O3 0.30 -2.66 2.87; C4 -2.01 -0.17 1.91; O5 -2.63 -0.09 2.90; Cl6 2.23 0.84 2.19; Rh(s) 1.49 1.98 0.02; Rh(s) 0.23 -2.02 -0.10; Rh(s) -2.01 -0.43 -0.06; B(l) 0.14 0.20 -0.30; Rh(s) 3.56 0.13 0.03"}, "doubts": ["Some of these results are doubtful; see the notes after them."], "notes_on_the_results": {"doubts": ["On PET-MAD 36 of 112 starts of RhCl(CO)2* broke up, so it may split as it lands. Its state is only the lowest that stayed whole.", "In rev-vdW-DF2 2 of 5 starts of RhCl(CO)2* on the clean face didn't stay as they were. The lowest of those became Rh(CO)2* + Cl*, 0.30 eV below the given state, which may be short-lived.", "On PET-MAD 28 of 112 starts of RhCl(CO)2* on the clean face broke up, so it may split as it lands. Its state is only the lowest that stayed whole."]}, "run_times": ["a search for a fragment's layers with the learned potential PET-MAD (97 atoms): 4,499 s on 16 vCPUs (AMD EPYC).", "anneals by molecular dynamics, and relaxations with a learned potential, and not DFT (83 atoms): 64 s on one shared H100.", "relaxations with a learned potential, and not DFT, 2 runs (83 to 89 atoms): 1 to 16 s each on one shared H100.", "rev-vdW-DF2 relaxation of a slab in our DFT code, 9 runs (83 to 89 atoms): 90 to 660 s each on 16 vCPUs (AMD EPYC, Intel Xeon).", "rev-vdW-DF2 single point on a slab in our DFT code, with a search for lower electronic states, 4 runs (83 to 89 atoms): 66 to 773 s each on 16 vCPUs (AMD EPYC, Intel Xeon).", "a search for a fragment's poses with the learned potential PET-MAD (89 atoms): 1,598 s on 16 vCPUs (AMD EPYC).", "r²SCAN+rVV10 single point on a slab in our DFT code, with a search for lower electronic states, 2 runs (83 to 89 atoms): 211 to 310 s each on 16 vCPUs (AMD EPYC, Intel Xeon).", "optB88-vdW single point on a slab in our DFT code, with a search for lower electronic states, 2 runs (83 to 89 atoms): 74 to 146 s each on 16 vCPUs (AMD EPYC, Intel Xeon).", "RPBE single point on a slab in our DFT code, with a search for lower electronic states, 2 runs (83 to 89 atoms): 69 s each on 16 vCPUs (AMD EPYC, Intel Xeon).", "rev-vdW-DF2 force constants of an adsorbate by finite differences in our DFT code (89 atoms): 2,400 s on 16 vCPUs (Intel Xeon)."]}